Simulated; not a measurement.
{"formula": "CoNiSi4", "space_group": "P4/mmm", "property": "relaxed structure and formation energy", "method": {"name": "r²SCAN", "program": "our DFT code", "known_error": "On alloys and other crystals with few anions or none in our tests, it missed measured formation enthalpies by 0.05 eV per atom and volumes by 1.5% on average. Its competing phases and elements may have used one too. Put on one zero, their energies agreed within 0.13 meV per atom in nine of ten, but about one magnetic run in fifty ended in another state."}, "notes": ["A learned potential took the relaxation's first steps, and DFT finished it. No distortion of lower symmetry was looked for, except any that an order of spins or orbitals brings, so the crystal may be unstable against one.", "The hull is built from a list of measured and predicted phases of these elements, in the same method. Most of those were relaxed by a learned potential and then loosely by DFT, which in a few left the potential's cell as it was.", "In our tests the cohesive energies of 22 transition metals missed by 0.4 eV per atom on average, and a compound carries its elements' errors in proportion.", "The states at the Fermi level are averaged over about 0.1 eV.", "The formation energy is relative to ferromagnetic fcc Co (lower in r²SCAN than its usual form), ferromagnetic fcc Ni and diamond Si.", "r²SCAN puts the magnetic metals Cr, Fe and Co too low in energy beside many of their compounds, so one that has been made can seem unstable, most of all where that element is among its competing phases. In our tests, the formation energies of CoSb, Co₂P, Zr₂Co, HfCo₂, FeGe, FeSi and Cr₃Si lay about 0.1 to 0.2 eV per atom above measured ones, but those of Pt's alloys with Cr or Fe (CrPt₃, FePt, FePt₃ and Fe₃Pt) lay about as far below."], "structure": {"cell": {"a": 3.773, "c": 5.33}, "sites": [["Co", "1a", 0, 0, 0], ["Ni", "1d", 0.5, 0.5, 0.5], ["Si", "4i", 0, 0.5, 0.2458]], "relaxed_in": "r²SCAN", "before_relaxation": {"source": "an ordered model of a disordered alloy, made by putting other elements into a structure from the Materials Project or the Crystallography Open Database and relaxing it with the learned potential PET-OMat", "space_group": "P4/mmm", "cell": {"a": 3.788, "c": 5.41}, "sites": [["Co", "1a", 0, 0, 0], ["Ni", "1d", 0.5, 0.5, 0.5], ["Si", "4i", 0, 0.5, 0.2458]]}}, "values": {"formation_energy_eV_per_atom": -0.424, "energy_above_hull_meV_per_atom": 0, "cohesive_energy_eV_per_atom": 5.1, "band_gap_eV": 0.0, "states_at_fermi_level_per_eV_per_atom": 0.17, "unenhanced_sommerfeld_coefficient_mJ_per_K2_per_mol_of_atoms": 0.4, "density_g_per_cm3": 5.03, "volume_Å3_per_atom": 12.64, "magnetic_order": "none", "dimensions_of_bonding": 3, "is_polar": false, "nearest_neighbours_Å": {"Co–Si": 2.3, "Ni–Si": 2.32}, "neighbours": {"Co": "8 Si at 2.30 Å [cube]", "Ni": "8 Si at 2.32 Å [cube]", "Si": "2 Co at 2.30 Å, 2 Ni at 2.32 Å and 6 Si (1 at 2.62, 4 at 2.67 and 1 at 2.71 Å)"}, "shortest_distances_of_other_pairs_Å": {"Co–Ni": 3.77, "Co–Co": 3.77, "Ni–Ni": 3.77}, "lowest_mixture_of_other_formulas": [{"formula": "Co3NiSi8", "space_group": "C2/m", "share_of_atoms": 0.667, "formation_energy_eV_per_atom": -0.42, "structure_is_from": "our own calculations"}, {"formula": "NiSi2", "space_group": "Fm-3m", "share_of_atoms": 0.333, "formation_energy_eV_per_atom": -0.351, "structure_is_from": "the Materials Project"}], "energy_above_that_mixture_meV_per_atom": -27}, "repeats": [{"of": "relaxation and ground state", "report": ["VASP relaxed CoNiSi₄ again in r²SCAN, from our DFT code's structure but with its own starting spins, with VASP's own PAW files and energies of the elements. Our DFT code's values are in brackets.", "It has space group P4/mmm, with a = 3.767 Å (3.773 Å), c = 5.338 Å (5.330 Å).", "Formation energy: −0.423 eV per atom (−0.424).", "Volume: 12.62 Å³ per atom (12.64).", "Gap: 0.00 eV (0.00)."], "run_times": {"this_calculation": ["The learned potential PET-OMat, finite-difference Hessian to precondition DFT's relaxation (6 atoms): 8 s on 4 vCPUs (Intel Xeon)."]}}], "notes_on_the_results": {"notes": ["Another structure of this formula, one from the Materials Project in space group R-3m, lies 2 meV per atom above the crystal, which counts as a tie, and has nearly the same volume.", "No lower state came from starting with parallel spins."]}, "run_times": {"relaxation_and_ground_state": ["The learned potential PET-OMat, first guess at the structure, which DFT may not use (6 atoms): 11 s on 4 vCPUs (AMD EPYC).", "Our DFT code, r²SCAN single point, 5 runs (6 atoms): from 3 s (400 k-points, light settings) to 10 s (1,210 k-points) on 4 vCPUs, summing to 28 s.", "Our DFT code, r²SCAN relaxation, 2 runs (6 atoms, 5 steps): 10 s (490 k-points) and 11 s (1,210 k-points) on 4 vCPUs (Intel Xeon 6975P-C).", "Our DFT code, r²SCAN single point with band energies (6 atoms, 576 k-points, bands at 258 k-points): 12 s on 4 vCPUs (Intel Xeon 6975P-C).", "Together these used 4.8 vCPU-minutes."]}}